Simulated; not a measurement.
{"material": "amorphous Si₅₉Al₃₀Zr₁₁ oxynitride with 34% N", "nominal_atomic_percent": {"Al": 11.62, "N": 20.83, "O": 40.43, "Si": 22.86, "Zr": 4.26}, "how_its_cells_were_made": "The learned potential PET-MAD-S 1.6 cooled 6 melts of about 98 atoms (starting temperature 3600 to 4100 K) at 79 to 89 K/ps, with its pressure corrected to DFT's, to 45% of their starting temperature, and then to 300 K in a few ps. VASP, in r²SCAN+rVV10 without spin, then relaxed each glass's atoms and volume at 0 K. Springs kept the hot anions from pairing. So fast a quench leaves more disorder than a real glass has, and the composition may really crystallise or unmix.", "cell": "Number 3 of 6. One cell's values scatter about the glass's.", "atoms_in_the_cell": {"Al": 11, "N": 21, "O": 41, "Si": 23, "Zr": 5}, "structure": {"method": "A learned potential's quench, last relaxed in r²SCAN+rVV10 by our DFT code.", "cubic_cell_side_angstrom": 10.67, "positions_angstrom": {"Al": [[1.56, 9.72, 1.22], [5.66, 3.43, 5.19], [8.64, 1.06, 1.44], [9.09, 9.21, 1.06], [9.96, 9.7, 6.4], [4.12, 3.78, 8.12], [3.04, 7.65, 9.57], [3.17, 9.23, 3.79], [0.67, 10.62, 4.19], [2.21, 6.67, 1.35], [7.68, 4.39, 3.62]], "N": [[1.81, 10.06, 2.94], [9.75, 6.78, 9.47], [0.22, 1.71, 4.51], [0.92, 0.02, 6.23], [2.71, 8.4, 0.72], [3.72, 7.91, 7.81], [8.21, 7.65, 1.0], [4.58, 8.65, 2.64], [5.81, 1.68, 5.64], [7.36, 8.07, 3.66], [3.28, 5.34, 2.13], [4.39, 4.14, 6.31], [10.26, 1.89, 1.8], [8.68, 10.63, 10.67], [5.81, 3.71, 3.15], [8.79, 5.65, 2.9], [4.83, 7.47, 10.39], [5.37, 4.62, 0.46], [0.58, 4.2, 3.1], [7.59, 8.49, 9.14], [6.1, 6.29, 2.52]], "O": [[4.48, 5.4, 8.77], [2.34, 5.42, 5.82], [10.45, 9.04, 4.47], [7.24, 2.81, 10.1], [0.6, 4.87, 8.16], [3.07, 3.52, 3.95], [4.81, 7.18, 4.79], [0.06, 6.4, 4.64], [7.18, 1.66, 2.08], [8.14, 2.08, 7.63], [0.25, 8.16, 6.71], [6.44, 10.42, 3.98], [0.1, 8.77, 0.48], [2.24, 2.57, 6.1], [7.03, 4.69, 5.33], [3.24, 0.03, 8.32], [7.06, 6.01, 9.74], [1.68, 6.49, 10.25], [6.2, 6.67, 7.04], [8.79, 10.15, 2.6], [4.63, 1.23, 3.23], [6.79, 4.22, 7.84], [1.74, 0.66, 0.27], [2.24, 8.18, 5.12], [0.49, 2.82, 10.06], [1.42, 8.55, 8.96], [8.54, 10.22, 5.33], [8.77, 3.08, 3.78], [9.06, 10.24, 7.83], [8.8, 5.79, 7.09], [4.9, 2.57, 9.17], [2.57, 3.16, 8.67], [0.67, 6.68, 2.15], [0.21, 2.37, 7.47], [6.12, 9.53, 6.49], [5.0, 2.11, 0.9], [3.9, 10.22, 5.08], [2.17, 2.88, 1.47], [6.63, 0.07, 8.66], [4.6, 10.14, 0.15], [9.09, 4.17, 9.09]], "Si": [[5.66, 7.65, 3.49], [2.25, 4.03, 2.65], [0.91, 2.08, 0.76], [4.37, 8.68, 0.94], [8.11, 10.12, 9.19], [2.88, 3.92, 5.52], [5.03, 5.01, 2.12], [0.95, 3.31, 8.58], [7.76, 6.88, 2.43], [7.85, 3.25, 8.65], [8.13, 7.2, 10.04], [7.85, 9.67, 3.91], [0.84, 1.73, 6.1], [5.44, 5.94, 10.02], [10.49, 5.74, 3.15], [9.77, 5.45, 8.38], [7.23, 5.43, 6.83], [0.62, 7.8, 5.14], [5.7, 2.1, 2.41], [5.13, 0.51, 4.61], [0.47, 7.63, 9.95], [5.71, 3.1, 10.5], [10.28, 2.74, 3.33]], "Zr": [[2.23, 9.33, 7.17], [4.06, 6.42, 6.41], [5.8, 8.68, 8.14], [3.64, 0.95, 9.94], [7.22, 0.58, 6.68]]}}, "density": {"method": "The volume that VASP's r²SCAN+rVV10 gave after the learned potential's quench.", "known_error": "It was 4% from the measured density (root mean square) in 45 oxide glasses and dense films.", "g_per_cm3": 3.21}, "thermal_conductivity": {"method": "Calculated by the harmonic theory of Allen and Feldman, in r²SCAN+rVV10 without spin, by our plane-wave PAW DFT code. That relaxed the cell's atoms again at its volume, to 0.003 eV/Å, and found its force constants by perturbation theory, at 500 eV and Γ. They were interpolated to 4×4×4 wavevectors, with the long-ranged forces of the Born charges. A mode's diffusivity sums its couplings to the others by the heat flux, and we gave that sum's delta function a Gaussian's standard deviation of 1.5 meV, which is four spacings of the lower half of the modes. The modes have Bose–Einstein statistics, and the structure is frozen at every temperature. Anharmonicity, the long free paths of sound waves, any electrons' heat and a film's interfaces are left out.", "known_error": "It usually reads low, and it failed its check on films. For about 55 bulk oxide glasses at room temperature, it gave a median 0.8 of the measured value, and 0.65 to 1.1 for eight in ten. About a quarter of those were measured as diffusivities, which we multiplied by our own heat capacities. For 19 oxide and nitride films the median was 0.8 too, but that range was 0.5 to 1.6, and it predicted the changes between one laboratory's films no better than assuming none. In–Zn and In–Ga–Zn oxides read 0.45 to 0.75, and no oxide of Hf or Zr could be checked. Other temperatures are nearly unchecked, and the cold values can be much lower still, as Si₃N₄'s was at 100 K.", "at_300_k_w_per_m_k": 1.05, "along_x_y_and_z_at_300_k_w_per_m_k": [1.04, 1.04, 1.07], "by_temperature_w_per_m_k": {"100 K": 0.439, "150 K": 0.666, "200 K": 0.834, "250 K": 0.957, "300 K": 1.05, "400 K": 1.17, "500 K": 1.25, "600 K": 1.3}}, "dielectric_response": {"method": "Perturbation theory in r²SCAN+rVV10 by our DFT code, on a shifted 2×2×2 mesh, with the ions' part from the harmonic modes at Γ. One soft mode can dominate that part in a cell.", "known_error": "These weren't themselves checked against measurements. In 356 oxide cells both constants were a median 2% above those of a method in VASP, whose static constant erred by about 25% against measured oxides. That one was 1.6 to 1.8 times too high for five of nine films with much La or Zr, and only 0.4 to 0.6 of the four highest measured constants, those of Nb₂O₅, SrTa₂O₆, LaLuO₃ and a bismuth borate.", "electronic_dielectric_constant": 3.33, "static_dielectric_constant": 8.2, "mean_born_charges_e": {"Al": 2.73, "N": -2.37, "O": -1.93, "Si": 3.31, "Zr": 4.57}}, "run_times": ["r²SCAN+rVV10 relaxation, perturbation theory with a field and Allen–Feldman sums in our DFT code (101 atoms): 383 s on 16 vCPUs (AMD EPYC)."]}